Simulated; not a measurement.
{"formula": "Sr2MgCrN4", "space_group": "Pmmn", "property": "infrared spectrum", "method": {"name": "r²SCAN, from the harmonic vibrations at Γ and the Born charges", "program": "dft", "known_error": "In our tests of r²SCAN on 200 measured infrared and Raman lines of 41 crystals, half of the frequencies were within 1.6% and nine in ten within 7%, soft ones worst, but no intensity was compared with a measurement."}, "notes": ["By symmetry, the optical modes are 8Ag + 3B1g + 6B2g + 7B3g, seen in Raman spectra alone; 7B1u + 6B2u + 5B3u, seen in infrared spectra alone; and 3Au, seen in neither.", "Only a few kinds of bond are examined in naming a mode's motion, so it may also stretch others.", "The lines are at their harmonic, transverse frequencies. Stability away from Γ wasn't calculated. Intensities are areas, averaged over directions and for a mole of the formula as it's written. A relative one has the largest as 100, and is null where symmetry forbids the line. Brackets give the direction of the field that is absorbed. Only the main shares of the kinetic energy are given.", "The remaining notes are on the crystal's structure and ground state.", "The gap in r²SCAN is typically 20 to 30% too narrow, by our tests."], "caution": "Some of these results are doubtful; see the notes after them.", "values": {"infrared_active_lines": 18, "strongest_line_cm-1": 710, "its_intensity_km_per_mol": 2473, "total_intensity_km_per_mol": 8655, "highest_polar_longitudinal_frequency_cm-1": 951, "lines": [{"frequency_cm-1": 85, "symmetry": "Au", "relative_intensity": null, "raman_active": false, "kinetic_energy": "Sr 94%"}, {"frequency_cm-1": 96, "symmetry": "B1g", "relative_intensity": null, "raman_active": true, "kinetic_energy": "Sr 92%"}, {"frequency_cm-1": 105, "symmetry": "B3u (∥ a)", "relative_intensity": 10, "raman_active": false, "kinetic_energy": "N 62%, Sr 25%"}, {"frequency_cm-1": 106, "symmetry": "B2g", "relative_intensity": null, "raman_active": true, "kinetic_energy": "Sr 96%"}, {"frequency_cm-1": 116, "symmetry": "B3g", "relative_intensity": null, "raman_active": true, "kinetic_energy": "Sr 93%"}, {"frequency_cm-1": 127, "symmetry": "B2u (∥ b)", "relative_intensity": 0, "raman_active": false, "kinetic_energy": "Sr 95%"}, {"frequency_cm-1": 144, "symmetry": "Ag", "relative_intensity": null, "raman_active": true, "kinetic_energy": "Sr 92%"}, {"frequency_cm-1": 148, "symmetry": "B3g", "relative_intensity": null, "raman_active": true, "kinetic_energy": "Sr 89%"}, {"frequency_cm-1": 173, "symmetry": "Ag", "relative_intensity": null, "raman_active": true, "kinetic_energy": "Sr 87%"}, {"frequency_cm-1": 184, "symmetry": "B3g", "relative_intensity": null, "raman_active": true, "kinetic_energy": "Mg 32%, N 30%, Cr 22%"}, {"frequency_cm-1": 184, "symmetry": "B2u (∥ b)", "relative_intensity": 6, "raman_active": false, "kinetic_energy": "Sr 43%, Cr 22%, N 21%"}, {"frequency_cm-1": 189, "symmetry": "B1u (∥ c)", "relative_intensity": 0, "raman_active": false, "kinetic_energy": "Sr 99%"}, {"frequency_cm-1": 201, "symmetry": "B2g", "relative_intensity": null, "raman_active": true, "kinetic_energy": "N 51%, Cr 41%", "motion": "shifts CrN₄ groups"}, {"frequency_cm-1": 216, "symmetry": "B3u (∥ a)", "relative_intensity": 9, "raman_active": false, "kinetic_energy": "N 74%, Sr 16%", "motion": "turns CrN₄ groups"}, {"frequency_cm-1": 217, "symmetry": "Au", "relative_intensity": null, "raman_active": false, "kinetic_energy": "N 94%", "motion": "turns CrN₄ groups"}, {"frequency_cm-1": 233, "symmetry": "B1u (∥ c)", "relative_intensity": 11, "raman_active": false, "kinetic_energy": "Sr 43%, Cr 25%, N 22%"}, {"frequency_cm-1": 242, "symmetry": "Ag", "relative_intensity": null, "raman_active": true, "kinetic_energy": "Cr 41%, N 29%, Mg 15%", "motion": "shifts CrN₄ groups"}, {"frequency_cm-1": 254, "symmetry": "B1g", "relative_intensity": null, "raman_active": true, "kinetic_energy": "N 92%", "motion": "turns CrN₄ groups"}, {"frequency_cm-1": 258, "symmetry": "B2g", "relative_intensity": null, "raman_active": true, "kinetic_energy": "N 88%", "motion": "turns CrN₄ groups"}, {"frequency_cm-1": 265, "symmetry": "B3g", "relative_intensity": null, "raman_active": true, "kinetic_energy": "N 53%, Cr 32%"}, {"frequency_cm-1": 284, "symmetry": "B2u (∥ b)", "relative_intensity": 26, "raman_active": false, "kinetic_energy": "N 54%, Mg 36%"}, {"frequency_cm-1": 342, "symmetry": "Ag", "relative_intensity": null, "raman_active": true, "kinetic_energy": "Mg 68%, N 19%"}, {"frequency_cm-1": 342, "symmetry": "B2g", "relative_intensity": null, "raman_active": true, "kinetic_energy": "Mg 65%, N 33%"}, {"frequency_cm-1": 361, "symmetry": "B3u (∥ a)", "relative_intensity": 22, "raman_active": false, "kinetic_energy": "Mg 76%, N 23%"}, {"frequency_cm-1": 367, "symmetry": "B1u (∥ c)", "relative_intensity": 11, "raman_active": false, "kinetic_energy": "Mg 80%"}, {"frequency_cm-1": 369, "symmetry": "B2u (∥ b)", "relative_intensity": 7, "raman_active": false, "kinetic_energy": "N 52%, Mg 39%", "motion": "stretches Mg–N"}, {"frequency_cm-1": 377, "symmetry": "B3g", "relative_intensity": null, "raman_active": true, "kinetic_energy": "Mg 51%, N 47%", "motion": "stretches Mg–N"}, {"frequency_cm-1": 385, "symmetry": "Au", "relative_intensity": null, "raman_active": false, "kinetic_energy": "N 100%", "motion": "bends CrN₄ groups"}, {"frequency_cm-1": 428, "symmetry": "B1g", "relative_intensity": null, "raman_active": true, "kinetic_energy": "N 100%", "motion": "bends CrN₄ groups"}, {"frequency_cm-1": 450, "symmetry": "B3u (∥ a)", "relative_intensity": 0, "raman_active": false, "kinetic_energy": "N 44%, Cr 44%", "motion": "bends CrN₄ groups"}, {"frequency_cm-1": 450, "symmetry": "Ag", "relative_intensity": null, "raman_active": true, "kinetic_energy": "N 90%", "motion": "bends CrN₄ groups"}, {"frequency_cm-1": 462, "symmetry": "B2u (∥ b)", "relative_intensity": 1, "raman_active": false, "kinetic_energy": "N 86%", "motion": "bends CrN₄ groups"}, {"frequency_cm-1": 470, "symmetry": "B2g", "relative_intensity": null, "raman_active": true, "kinetic_energy": "N 47%, Cr 32%, Mg 19%", "motion": "bends CrN₄ groups"}, {"frequency_cm-1": 482, "symmetry": "B1u (∥ c)", "relative_intensity": 7, "raman_active": false, "kinetic_energy": "N 91%", "motion": "bends CrN₄ groups"}, {"frequency_cm-1": 490, "symmetry": "B3g", "relative_intensity": null, "raman_active": true, "kinetic_energy": "N 93%", "motion": "bends CrN₄ groups"}, {"frequency_cm-1": 500, "symmetry": "Ag", "relative_intensity": null, "raman_active": true, "kinetic_energy": "N 82%, Cr 16%", "motion": "bends CrN₄ groups"}, {"frequency_cm-1": 514, "symmetry": "B1u (∥ c)", "relative_intensity": 5, "raman_active": false, "kinetic_energy": "N 86%", "motion": "bends CrN₄ groups"}, {"frequency_cm-1": 710, "symmetry": "B2u (∥ b)", "relative_intensity": 100, "raman_active": false, "kinetic_energy": "N 64%, Cr 36%", "motion": "stretches Cr–N antisymmetrically"}, {"frequency_cm-1": 766, "symmetry": "B2g", "relative_intensity": null, "raman_active": true, "kinetic_energy": "N 79%, Cr 21%", "motion": "stretches Cr–N antisymmetrically"}, {"frequency_cm-1": 771, "symmetry": "B3g", "relative_intensity": null, "raman_active": true, "kinetic_energy": "N 68%, Cr 32%", "motion": "stretches Cr–N antisymmetrically"}, {"frequency_cm-1": 774, "symmetry": "Ag", "relative_intensity": null, "raman_active": true, "kinetic_energy": "N 77%, Cr 23%", "motion": "stretches Cr–N antisymmetrically"}, {"frequency_cm-1": 790, "symmetry": "B3u (∥ a)", "relative_intensity": 80, "raman_active": false, "kinetic_energy": "N 79%, Cr 21%", "motion": "stretches Cr–N antisymmetrically"}, {"frequency_cm-1": 794, "symmetry": "B1u (∥ c)", "relative_intensity": 41, "raman_active": false, "kinetic_energy": "N 82%, Cr 18%", "motion": "stretches Cr–N antisymmetrically"}, {"frequency_cm-1": 917, "symmetry": "Ag", "relative_intensity": null, "raman_active": true, "kinetic_energy": "N 97%", "motion": "stretches Cr–N"}, {"frequency_cm-1": 928, "symmetry": "B1u (∥ c)", "relative_intensity": 13, "raman_active": false, "kinetic_energy": "N 94%", "motion": "stretches Cr–N"}]}, "structure": {"origin_choice": 2, "cell": {"a": 5.724, "b": 6.939, "c": 6.045}, "sites": [["Sr", "4e", 0.25, 0.0023, 0.2391], ["Mg", "2a", 0.25, 0.25, 0.7896], ["Cr", "2b", 0.25, 0.75, 0.8058], ["N", "4e", 0.25, 0.5346, 0.6554], ["N", "4f", 0.5119, 0.25, 0.0185]], "relaxed_in": "r²SCAN", "starting_structure": "a calculated one from the Alexandria database"}, "ground_state": {"method": "r²SCAN", "program": "dft", "energy_above_hull_meV_per_atom": 49, "magnetic_order": "none"}, "notes_on_the_results": {"notes": ["The second strongest line, at 790 cm⁻¹, is 80% as strong as the strongest, so a small error could make them change places.", "The Born charges, as means over directions and each element's atoms, are 2.33 for Sr, 2.51 for Mg, 3.00 for Cr and −2.54 for N. A line's dipole needn't follow from the mean Born charges, since their principal values run from 1.95 to 2.94 for Mg, from 2.42 to 3.69 for Cr and from −4.68 to −1.52 for N."]}, "run_times": {"this_property": ["r²SCAN DFPT Γ-point phonons, permittivity and Born charges with their ground state (16 atoms, 96 k-points, further k-points of its own for the field's response): 40 s on 16 vCPUs (AMD EPYC)."]}}